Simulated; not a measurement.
{"formula": "Tm2OS2", "space_group": "P2_1/c", "property": "electric field gradients and quadrupole couplings", "method": {"name": "r²SCAN", "program": "our DFT code", "known_error": "In our tests on 74 crystals, 83 quadrupole couplings of various elements lay typically 10% from the measured ones, and within 25% four times in five, though small ones can be far off."}, "notes": ["The gradients are for atoms at rest. Vzz is the tensor's principal value of largest size. A coupling is the size of eQVzz/h, for the isotope's tabulated quadrupole moment Q (Stone, IAEA, INDC(NDS)-0833, 2021). A site's number counts its element's sites in the structure's order.", "Any hyperfine field from the 4f moments of Tm is left out.", "The remaining notes are on the crystal's structure and ground state.", "Tm is calculated as trivalent, with its 4f electrons held in the core, so their moment and levels are left out. Its PAW file is pslibrary's, regenerated with an added f projector that was set by agreement with VASP.", "Tm's empty 4f level may really lie below the conduction band, and narrow the gap.", "The gap in r²SCAN is usually too narrow, unless a real 4f level lies inside it."], "caution": "Some of these results are doubtful; see the notes after them.", "values": {"sites": {"Tm1": {"Vzz_1e21_V_per_m2": null}, "Tm2": {"Vzz_1e21_V_per_m2": null}, "O": {"Vzz_1e21_V_per_m2": -1.08, "asymmetry": 0.42, "Vzz_axis": "at 52° to its shortest bond (to Tm)", "isotope": "17O", "quadrupole_coupling_size_MHz": 0.67, "highest_NQR_line_MHz": 0.195}, "S1": {"Vzz_1e21_V_per_m2": 1.87, "asymmetry": 0.11, "isotope": "33S", "quadrupole_coupling_size_MHz": 3.14, "highest_NQR_line_MHz": 1.57}, "S2": {"Vzz_1e21_V_per_m2": -2.74, "asymmetry": 0.85, "isotope": "33S", "quadrupole_coupling_size_MHz": 4.59, "highest_NQR_line_MHz": 2.56}}}, "structure": {"cell": {"a": 8.144, "b": 6.757, "c": 6.757, "beta": 99.61}, "sites": [["Tm", "4e", 0.0748, 0.1462, 0.3248], ["Tm", "4e", 0.3605, 0.5532, 0.2502], ["O", "4e", 0.1162, 0.0869, 0.65], ["S", "4e", 0.1813, 0.6309, 0.5802], ["S", "4e", 0.4246, 0.2226, 0.4693]], "relaxed_in": "r²SCAN", "starting_structure": "a calculated one from the Materials Project"}, "ground_state": {"method": "r²SCAN", "program": "our DFT code", "energy_above_hull_meV_per_atom": 19, "magnetic_order_without_4f_moments": "none"}, "notes_on_the_results": {"notes": ["In 10²¹ V/m², Vzz comes out as −28.9 (asymmetry 0.27) at Tm1 and −17.6 (asymmetry 0.49) at Tm2. That isn't given as a value, since the 4f electrons are frozen as a round shell, which leaves out their own gradient.", "By Löwdin's projections, O's p orbital along the axis of Vzz holds 1.67 electrons, and the two across it 1.65 each on average. These counts move charge from anions to cations, so they compare only between sites with like neighbours, and to about 0.03 electron. In our tests an imbalance of under 0.2 electron followed the gradient poorly.", "Where the asymmetry is near 1, Vzz's sign and axis say little."]}, "run_times": {"this_property": ["Our DFT code, r²SCAN single point with electric field gradients (20 atoms, 120 k-points): 9 s on 16 vCPUs (AMD EPYC).", "Our DFT code, r²SCAN single point (20 atoms, 120 k-points): 12 s on 16 vCPUs (AMD EPYC).", "Together these used 5.6 vCPU-minutes."]}}